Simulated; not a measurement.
{"formula": "LiBiI4", "space_group": "P2/m", "property": "relaxed structure and formation energy", "method": {"name": "r²SCAN+rVV10", "program": "dft", "known_error": "On layered crystals in our tests, it missed measured formation enthalpies by 0.08 eV per atom and volumes by 1.9% on average. Its competing phases and elements may have used any of our builds. Put on one zero, their energies agreed within 0.13 meV per atom in nine of ten, but about one magnetic run in fifty ended in another state."}, "notes": ["The values with spin–orbit coupling rest on a further run, with no atom moved. All the others leave it out. In our tests on four compounds of Pb, formation energies lay 0.12 eV per atom below measured enthalpies on average without the coupling, and 0.03 below with it.", "The hull is built from a list of measured and predicted phases of these elements, in the same method. Most of those were relaxed by a learned potential and then loosely by DFT, which in a few left the potential's cell as it was.", "Without spin–orbit coupling, which lowers free atoms of Tl, Pb, Bi and Po, the cohesive energy is too high.", "A label such as I1 counts that element's sites, in the structure's order.", "The formation energy is relative to bcc Li, rhombohedral Bi and solid I₂.", "Without spin–orbit coupling, the gap in r²SCAN+rVV10 of a compound of Pb, Bi or Po can be far wider than the real one, as it is in PbTe and Bi₂Te₃.", "With spin–orbit coupling a gap in r²SCAN+rVV10 is usually too narrow, so it needn't be nearer the real one than the gap without."], "structure": {"cell": {"a": 7.456, "b": 4.317, "c": 7.37, "beta": 108.92}, "sites": [["Li", "1a", 0, 0, 0], ["Bi", "1e", 0.5, 0.5, 0], ["I", "2m", 0.2461, 0, 0.7364], ["I", "2n", 0.2361, 0.5, 0.242]], "relaxed_in": "r²SCAN+rVV10", "before_relaxation": {"source": "a calculated one from the Alexandria database", "space_group": "P2/m", "cell": {"a": 7.65, "b": 4.367, "c": 8.082, "beta": 107.22}, "sites": [["Li", "1a", 0, 0, 0], ["Bi", "1e", 0.5, 0.5, 0], ["I", "2m", 0.2588, 0, 0.7607], ["I", "2n", 0.2284, 0.5, 0.2159]]}}, "values": {"formation_energy_eV_per_atom": -0.789, "energy_above_hull_meV_per_atom": 18, "cohesive_energy_eV_per_atom": 2.45, "band_gap_eV": 2.07, "gap_is_direct": false, "least_direct_gap_eV": 2.24, "density_g_per_cm3": 5.35, "volume_Å3_per_atom": 37.4, "magnetic_order": "none", "formation_energy_with_spin_orbit_eV_per_atom": -0.73, "band_gap_with_spin_orbit_eV": 1.34, "least_direct_gap_with_spin_orbit_eV": 1.34, "dimensions_of_bonding": 2, "is_polar": false, "nearest_neighbours_Å": {"Li–I": 2.98, "Bi–I": 3.05}, "neighbours": {"Li": "6 I (4 at 2.98 and 2 at 3.07 Å) [LiI₆ octahedron]", "Bi": "6 I (2 at 3.05 and 4 at 3.10 Å) [BiI₆ octahedron]", "I1": "1 Li at 3.07 Å and 2 Bi at 3.10 Å", "I2": "2 Li at 2.98 Å and 1 Bi at 3.05 Å"}, "lowest_mixture_of_other_formulas": [{"formula": "BiI3", "space_group": "R-3", "share_of_atoms": 0.667, "formation_energy_eV_per_atom": -0.513, "structure_is_from": "the Materials Project"}, {"formula": "LiI", "space_group": "Fm-3m", "share_of_atoms": 0.333, "formation_energy_eV_per_atom": -1.365, "structure_is_from": "the Materials Project"}], "energy_above_that_mixture_meV_per_atom": 8}, "notes_on_the_results": {"notes": ["DFT reaches this structure both by itself and after a learned potential has taken the relaxation's first steps. No distortion of lower symmetry was looked for, except any that an order of spins or orbitals brings, so the crystal may be unstable against one.", "Through its 6 I, Li shares edges with 2 Li and 4 Bi. Through its 6 I, Bi shares edges with 4 Li and 2 Bi.", "The strongest bonds, judged by their lengths, form layers, and the shortest contact between those is I–I at 4.16 Å.", "The crystal lies 18 meV per atom above another structure of this formula, one from our own calculations in space group P2/c. That structure has a formation energy of −0.807 eV per atom and 37.2 Å³ per atom, and is listed with 12 atoms in its primitive cell. On its own mesh of k-points, that structure's gap is 2.8 eV in r²SCAN+rVV10.", "No moments survive from a start with parallel spins.", "The band gap is indirect, from a point near k = (0.05, 0.5, 0.07) to the zone-boundary point k = (0.5, 0, 0). The least direct gap lies at the zone-boundary point k = (0.5, 0, 0). Here k is in the reciprocal axes of the conventional cell."]}, "run_times": {"relaxation_and_ground_state": ["The learned potential PET-MAD, first guess at the structure, which DFT may not use (6 atoms): 10 s on 4 vCPUs (AMD EPYC).", "r²SCAN+rVV10 single point, 3 runs (6 atoms): from 7 s to 10 s (both of those: 36 k-points, spin-polarised) on 4 vCPUs (AMD EPYC), summing to 24 s.", "r²SCAN+rVV10 relaxation, 3 runs (6 atoms): from 12 s (32 k-points, 5 steps) to 14 s (36 k-points, 8 steps) on 4 vCPUs (AMD EPYC), summing to 39 s.", "r²SCAN+rVV10 relaxation (6 atoms, 168 k-points, 5 steps): 14 s on 16 vCPUs (AMD EPYC).", "r²SCAN+rVV10 single point with band energies (6 atoms, 48 k-points, bands at 110 k-points): 7 s on 16 vCPUs (AMD EPYC).", "r²SCAN+rVV10 single point with band energies, 2 runs (6 atoms, 48 k-points): 10 s (bands at 20 k-points) and 13 s (bands at 58 k-points) on 4 vCPUs (AMD EPYC).", "r²SCAN+rVV10+SOC single point with band energies, 2 runs (6 atoms, 32 k-points): 8 s (with a search for the band edges over many further k-points) and 9 s (bands at 12 k-points) on 16 vCPUs (AMD EPYC).", "Together these used 17 vCPU-minutes."]}}